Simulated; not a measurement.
{"film": "amorphous Ga–Zn oxide (Ga:Zn = 2:1)", "defect": "an oxygen vacancy", "method": "Plane-wave PAW DFT in VASP 6.6.1, with the potentials In_d, Ga_d_GW, Zn, O and H, at 450 eV, in a periodic amorphous cell of about 72 metal atoms, made self-consistent at the one k-point (¼, ¼, ¼). Each run begins with a rough one in PBEsol, which in a charged cell gives a BRMIX warning, as it starts from neutral atoms. Every run is a single point at a structure that r²SCAN relaxed in our DFT code, in a cell that a learned potential had quenched. A defect's structure is a minimum from a search about one site. It needn't be the lowest there, nor its charge the stable one. The cell has one defect for about 100 O, and a uniform background cancels any charge. Its O are matched to the perfect film's by the least movement, which also names any vacant site, and a distance from the defect is from the nearest of that site and its H. The O K edge is the absorption of X-rays by one O's 1s electron, in the dipole approximation, as the mean of three polarisations. The cell is made self-consistent, without spin, with a whole 1s electron or half of one taken from that O and from the cell, in the meta-GGA r²SCAN or LAK. With that density held, the empty levels are found at four special k-points. A line's energy is its level, plus the cost in total energy of the whole hole in the same functional, plus one constant for each method, which puts crystalline ZnO's highest peak at 537.6 eV, the median of seven published spectra, which span 1.1 eV. Lines are Gaussians, 1 eV wide at half height, and there are no vibrations or excitations of a second electron. Everything is for 528 to 548 eV. The edge is where the cross-section first reaches 0.25 Mb, the mean energy is weighted by it, and a peak is a maximum that stands out by 3% of the highest. An initial-state shift is the depth of r²SCAN's 1s level with no hole, less the mean in the perfect cell. For that, the levels of the half of the atoms that lie furthest from the defect are aligned with the perfect cell's. The O is the hydroxyl's, or at a vacancy the one within 4 Å whose level the vacancy changes most, up or down. It's compared with the O at the same site of the perfect film. A film's spectrum would be the mean over all its O. In, Ga and Zn count as bonded to O within 2.65, 2.35 and 2.5 Å, and to H within 2.45, 2.2 and 2.25, and H to O within 1.3.", "film's_making": "The film is modelled by 8 cubic, periodic and stoichiometric cells of 168 atoms, with no surface and no hydrogen of their own. A learned potential cooled each from a melt, at 10 K/ps from 1,900 to 700 K, at no pressure. r²SCAN relaxed the cells to zero pressure, though a cube keeps a shear stress of about 1 GPa, and aged them: it put a vacancy (neutral, and +2) or a proton at each O, or a hydride beside each metal atom, relaxed, undid that and relaxed again, and kept any form that was over 0.04 eV lower with no O–O or metal–metal bond. A wider search can still find lower ones. A sputtered or ALD film isn't made so, and its structure may differ.", "known_errors": "At three sites in r²SCAN with a whole hole, a 3×3×3 mesh in place of the four k-points changed the cross-section by 1% on average, and moved the edge and peaks by at most 0.1 eV, though a faint peak can come or go. No larger cell was tried, and no second code has repeated a spectrum.", "lab_check": "Six measured peaks of crystalline β-Ga₂O₃, In₂O₃ and Mg(OH)₂ were compared with our nearest ones. On the scale that we had fixed beforehand, from the highest peaks of ZnO and MgO, r²SCAN's with a whole hole were 1.0 eV off on average, or 30% of the peaks' spacing, which misses our bar of 15%. That matched different peaks of MgO, so after seeing the spectra we set the scale here on ZnO alone. On it the miss is 0.5 eV (15%) with a whole hole in either functional, which is no fresh test. Half a hole does as well on the oxides, but gives no separate first peak in the hydroxide. The heights weren't checked, and we found no measured spectrum of a film like these or of a defect.", "series": "O K edges: oxygen vacancies in amorphous Ga–Zn oxide (Ga:Zn = 2:1)", "cell": {"name": "cell 1, site 114", "atoms_with_no_defect": "Ga48 Zn24 O96", "side_Å": 12.83, "film's_density_g/cm³": 5.08}, "charge": "0", "metals_about_the_vacant_site_in_the_perfect_film": "Ga3", "atoms_within_4_Å_of_the_defect_or_described_below,_by_their_numbers_in_this_cell,_xyz_in_Å": "the vacant site: 0.00 0.00 0.00; Ga 32: 1.01 -0.28 1.00; Ga 45: -0.09 1.42 -0.65; Ga 20: -1.54 -1.60 0.44; O 86: -0.04 -1.90 1.46; O 159: 1.49 0.95 -1.96; O 84: -1.83 1.93 0.23; O 147: -1.45 -2.14 -1.30; O 109: -1.06 1.31 -2.37; O 139: -2.46 -0.39 1.57; O 108: 1.32 0.56 2.61; O 133: 2.80 -1.01 0.98; O 149: 0.55 3.15 -0.22; O 136: 1.87 -2.33 -1.45; Ga 30: -2.28 1.48 1.96; Zn 58: 0.22 -2.39 -2.38; Ga 33: 0.39 0.87 -3.44; O 91: 3.43 1.63 -0.11; O 112: -0.95 2.15 3.03; O 161: 0.21 -0.97 -3.79; Ga 27: 3.29 1.23 -1.90; Zn 63: -0.03 0.63 3.95; Zn 60: 2.40 3.18 0.41", "O": "atom 133", "is": "the most changed O within 4 Å", "neighbours_(and_how_many_O_each_metal_has)": "Ga at 1.85 Å (4 O), Ga at 1.86 Å (4 O), Ga at 1.93 Å (3 O)", "from_the_defect_Å": 3.13, "in_the_perfect_film": "Ga at 1.84 Å (4 O), Ga at 1.87 Å (4 O), Ga at 1.88 Å (4 O)", "moved_from_there_Å": 0.21, "initial-state_shift_in_r²SCAN_eV": 0.25, "of_which_the_change_from_the_perfect_film_eV": -0.32, "absorption_in_the_perfect_film": {"cross-section_in_Mb_at_every_0.5_eV_from_528_eV": {"r²SCAN, whole hole": "0.00 0.00 0.00 0.00 0.00 0.00 0.00 0.00 0.02 0.07 0.15 0.29 0.58 1.03 1.35 1.32 1.11 1.01 0.95 0.96 1.07 1.14 1.00 0.77 0.55 0.42 0.41 0.41 0.37 0.30 0.26 0.25 0.27 0.29 0.31 0.34 0.37 0.42 0.47 0.46 0.41", "r²SCAN, half a hole": "0.00 0.00 0.00 0.00 0.00 0.00 0.00 0.01 0.03 0.07 0.13 0.24 0.41 0.65 0.92 1.09 1.14 1.11 1.04 1.11 1.28 1.47 1.48 1.19 0.86 0.67 0.60 0.59 0.51 0.41 0.35 0.33 0.32 0.35 0.38 0.39 0.42 0.50 0.54 0.51 0.46", "LAK, whole hole": "0.00 0.00 0.00 0.00 0.00 0.00 0.00 0.00 0.03 0.08 0.16 0.31 0.60 1.01 1.30 1.29 1.11 1.01 0.94 0.93 1.01 1.08 0.93 0.70 0.49 0.39 0.38 0.40 0.37 0.31 0.27 0.27 0.28 0.30 0.31 0.35 0.38 0.42 0.45 0.43 0.38"}, "peaks_in_eV_(and_Mb)": {"r²SCAN, whole hole": "535.2 (1.38), 538.4 (1.14), 547.2 (0.47)", "r²SCAN, half a hole": "536.1 (1.14), 538.8 (1.51), 547.0 (0.54)", "LAK, whole hole": "535.2 (1.34), 538.4 (1.09), 547.0 (0.45)"}, "edge_eV": {"r²SCAN, whole hole": 533.39, "r²SCAN, half a hole": 533.54, "LAK, whole hole": 533.35}, "mean_energy_eV": {"r²SCAN, whole hole": 538.93, "r²SCAN, half a hole": 539.45, "LAK, whole hole": 538.92}}, "absorption_with_the_defect": {"cross-section_in_Mb_at_every_0.5_eV_from_528_eV": {"r²SCAN, whole hole": "0.00 0.00 0.00 0.00 0.00 0.00 0.00 0.01 0.04 0.11 0.24 0.51 0.92 1.22 1.10 0.94 0.97 0.94 0.87 0.88 0.94 1.04 1.03 0.79 0.58 0.51 0.51 0.46 0.36 0.28 0.27 0.27 0.29 0.33 0.37 0.39 0.41 0.41 0.39 0.37 0.36", "r²SCAN, half a hole": "0.00 0.00 0.00 0.00 0.00 0.00 0.01 0.02 0.06 0.12 0.23 0.39 0.69 0.91 0.90 0.95 1.02 0.98 0.95 0.99 1.14 1.35 1.37 1.11 0.85 0.79 0.79 0.65 0.46 0.38 0.36 0.34 0.37 0.41 0.43 0.46 0.48 0.47 0.45 0.44 0.40", "LAK, whole hole": "0.00 0.00 0.00 0.00 0.00 0.00 0.00 0.01 0.05 0.12 0.25 0.52 0.92 1.19 1.05 0.95 0.99 0.93 0.84 0.83 0.88 0.98 0.98 0.74 0.53 0.48 0.49 0.46 0.36 0.29 0.28 0.29 0.30 0.34 0.37 0.39 0.40 0.39 0.37 0.35 0.34"}, "peaks_in_eV_(and_Mb)": {"r²SCAN, whole hole": "534.6 (1.23), 538.7 (1.06), 546.2 (0.41)", "r²SCAN, half a hole": "536.0 (1.02), 538.8 (1.40), 546.0 (0.48)", "LAK, whole hole": "534.5 (1.19), 538.7 (1.01), 545.9 (0.40)"}, "edge_eV": {"r²SCAN, whole hole": 533.01, "r²SCAN, half a hole": 533.08, "LAK, whole hole": 533.0}, "mean_energy_eV": {"r²SCAN, whole hole": 538.86, "r²SCAN, half a hole": 539.34, "LAK, whole hole": 538.84}}, "change_from_the_perfect_film_eV": {"edge": {"r²SCAN, whole hole": -0.38, "r²SCAN, half a hole": -0.46, "LAK, whole hole": -0.35}, "mean energy": {"r²SCAN, whole hole": -0.07, "r²SCAN, half a hole": -0.11, "LAK, whole hole": -0.08}}, "run_times": ["r²SCAN ground state, with core levels and field gradients, in VASP, 2 runs (167 to 168 atoms): 493 to 550 s each on 16 vCPUs (Intel Xeon).", "r²SCAN single point with a core hole, and its absorption at that density, in VASP, 2 runs (167 to 168 atoms): 1,297 to 2,206 s each on 16 vCPUs (AMD EPYC).", "r²SCAN single point with half a core hole, and its absorption at that density, in VASP, 2 runs (167 to 168 atoms): 2,105 to 2,236 s each on 16 vCPUs (AMD EPYC).", "LAK single point with a core hole, and its absorption at that density, in VASP, 2 runs (167 to 168 atoms): 1,390 to 2,420 s each on 16 vCPUs (AMD EPYC, Intel Xeon).", "LAK ground state, with core levels and field gradients, in VASP, 2 runs (167 to 168 atoms): 611 to 790 s each on 16 vCPUs (AMD EPYC, Intel Xeon)."]}